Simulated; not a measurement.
{"formula": "CoI2", "space_group": "P-3m1", "property": "lattice thermal conductivity", "of": {"temperature_K": 600}, "method": {"name": "the phonons' Boltzmann equation with three-phonon, four-phonon and isotope scattering but none by spins, and wave-like tunnelling between branches, on forces from r²SCAN+U+rVV10", "program": "The DFT code, phono3py 4.13 and FourPhonon 1.3, with our own scripts for the force constants", "known_error": "In our tests near 300 K, some in PBEsol, crystals that were too anharmonic for this method or had imaginary modes came out at 0.3 to 4 times the measured value."}, "notes": ["The forces are those of the antiferromagnetic state that was calculated, at 0 K. Heat that the spins carry is left out, and so is their scattering of phonons. That scattering would lower the lattice's part, above all where the spins are disordered. In our test at 300 K, MnF₂, MnO and MnTe, and NiO and Fe₂O₃ with a U, came out at 0.7 to 1.4 times their measured conductivities, but Cr₂O₃ at 3.4 times.", "Wavevectors q are in the reciprocal axes of the conventional cell.", "The values leave out spin–orbit coupling.", "The remaining notes are on the crystal's structure and ground state.", "In our tests on five chlorides and bromides, the gap in r²SCAN with a U was up to 1.5 eV too narrow.", "With spin–orbit coupling a gap in r²SCAN+U+rVV10 is usually too narrow, so it needn't be nearer the real one than the gap without.", "r²SCAN+U+rVV10 can choose the wrong magnetic order, or give one to a crystal that really has none."], "caution": "Some of these results are doubtful; see the notes after them.", "structure": {"cell": {"a": 4.039, "c": 6.642}, "sites": [["Co", "1a", 0, 0, 0], ["I", "2d", "1/3", "2/3", 0.2357]], "relaxed_in": "r²SCAN+U+rVV10 (U = 2.3 eV on Co)", "starting_structure": "a calculated one from the Materials Project"}, "values": {"conductivity_W_per_m_K": null}, "ground_state": {"method": "r²SCAN+U+rVV10", "program": "dft", "energy_above_hull_meV_per_atom": 0, "magnetic_order": "antiferromagnetic"}, "notes_on_the_results": {"notes": ["The conductivity isn't settled, since in displacements as large as thermal motion's at 600 K the cubic forces are 31.7% of the harmonic ones, and we trust force constants of the lattice at rest only up to 30%. The fitted force constants give no imaginary phonon.", "Its phonons' widths are on average 8.8% of their frequencies, where we trust this perturbation theory only up to 8%. The solution itself came to 1.04 W/(m K), as a mean over directions. That and the figures below may be far off, and count as no values. In our tests, crystals that were too anharmonic mostly came out at 0.4 to 0.9 times their measured conductivities, but CuI at 4 times. The force constants were fitted to the forces in 92 randomly displaced supercells, with Born charges found by perturbation theory with PBEsol+U, on the crystal as relaxed in that, with a U of 3.32 eV on Co.", "By direction, the solution came to 1.40 W/(m K) in the plane of a and b, and 0.32 along c. Across weak bonds the value is the least sure: in three layered crystals, other random supercells moved it by 11 to 24%, and the ratio of the best direction to the worst by up to 37%.", "The heat capacity is 1.32 MJ/(m³ K). In displacements as large as classical thermal motion's, the cubic forces are 32% of the harmonic ones. The strongest bonds set that figure, which says little of a loosely held atom. Over all the modes, most of which carry little heat, the phonons' widths are on average 8.8% of their frequencies. Four-phonon collisions make 15% of the scattering of those that carry the heat.", "Half of the heat is carried by phonons below 43 cm⁻¹, and nine tenths below 82, in a spectrum that reaches 179. Half is carried by free paths of over 5.9 nm, in modes that hold 4.3% of the heat capacity. Half is carried by phonons that are faster than 1.7 km/s, and half by those that live longer than 2.9 ps. These medians follow whichever modes still carry the heat, so more scattering can raise them. Those figures are of the mean over directions. In the worst one, half of the heat is carried by modes that hold 0.16% of the heat capacity, and the carriers' velocities have a median component that way of 1.1 km/s, and their lifetimes a median of 14 ps. In the best, those are 3.3%, 1.4 km/s and 2.7 ps.", "By frequency, in steps of 10 cm⁻¹ from zero, the shares of the heat are 8, 13, 13, 12, 10, 15, 11, 6, 5 and 3%, with 3% above 100. By branch, counted from the lowest at each wavevector, the first 6 carry 26, 29, 32, 6, 3 and 1%, and the other 3 together 2%.", "These are the 8 modes with the largest shares of the heat on this mesh of 5,733 wavevectors, each with its number of equivalent wavevectors, its frequency, speed and lifetime, and their joint share: branch 3 at q = (1/21, 0, 0), ×6, 15 cm⁻¹, 3.3 km/s, 21 ps, 2.2%; branch 2 at q = (1/21, 0, 0), ×6, 8 cm⁻¹, 1.8 km/s, 62 ps, 2.0%; branch 3 at q = (1/21, 0, 1/13), ×6, 16 cm⁻¹, 3.1 km/s, 25 ps, 1.9%; branch 3 at q = (0, 0, 1/13), ×2, 8 cm⁻¹, 2.1 km/s, 130 ps, 1.6%; branch 2 at q = (0, 1/21, 1/13), ×6, 9 cm⁻¹, 1.7 km/s, 55 ps, 1.2%; branch 1 at q = (0, 1/21, 1/13), ×6, 9 cm⁻¹, 1.6 km/s, 55 ps, 1.1%; branch 3 at q = (0, 1/21, 1/13), ×6, 16 cm⁻¹, 3.1 km/s, 12 ps, 0.9%; branch 3 at q = (1/21, 1/21, 1/13), ×12, 26 cm⁻¹, 3.1 km/s, 7.0 ps, 0.9%. The modes nearest Γ also stand for the longer waves that the mesh misses, so their shares, and those of the lowest frequencies, depend on the mesh.", "It would be 21% higher without four-phonon scattering, the same with one isotope of each element, and 5% lower by relaxation times, which treat every collision as resisting the flow. Tunnelling between modes gives 8% of it, or 0.08 W/(m K), which is left out of the shares of the heat above. Our own correction for the longest sound waves, which phono3py's mesh samples poorly, gives 5% of the conductivity. In grains of 100 nm, whose walls scatter every phonon, it is 0.92 W/(m K), or 88% as much. That includes 0.08 W/(m K) of tunnelling, which was calculated again with the walls' scattering added to the modes' widths. Of the heat in those grains, tunnelling aside, half is carried below 49 cm⁻¹ and nine tenths below 85, and the lowest three branches carry 86%. With tunnelling, the conductivity within such a grain is 1.26 W/(m K) along a, 1.26 along b and 0.24 along c. Tunnelling isn't calculated again for the mean values without four-phonon scattering and with one isotope of each element, but is held at 0.08 W/(m K).", "By the fitted force constants, the lowest optical mode at Γ is 70 cm⁻¹, moving the atoms mostly perpendicular to c, with 100% of its kinetic energy on I; and the lowest mode of the waves that double the cell, at A, is 18 cm⁻¹, moving the atoms mostly perpendicular to c, with 80% of its kinetic energy on I and 20% on Co. Under 40 cm⁻¹ the fit can be off by tens of cm⁻¹, and can hide a weak instability. A mode can be low because its atoms are heavy, so these shares needn't show which atom is held most loosely.", "At 600 K its phonons are strongly damped. Heat then also shifts their frequencies, which is left out, and can change the value by a third or more.", "A separate calculation of its harmonic spectrum, by frozen waves, found no imaginary mode at its own wavevectors."]}, "run_times": {"this_property": ["Drawing of randomly displaced supercells: 1 s on 4 vCPUs (AMD EPYC).", "r²SCAN+U+rVV10 single point, 58 runs (spin-polarised): from 19 s to 1.8 min (both of those: 30 atoms, 3 k-points) on 16 vCPUs, summing to 33 min.", "r²SCAN+U+rVV10 single point, 38 runs (spin-polarised): from 25 s (18 atoms, 4 k-points) to 77 s (24 atoms, 4 k-points) on 4 vCPUs (AMD EPYC), summing to 32 min.", "PBEsol+U single point, 4 runs (6 atoms, spin-polarised): from 6 s to 8 s (both of those: 72 k-points) on 4 vCPUs (AMD EPYC), summing to 26 s.", "PBEsol+U search for the lowest filling of the orbitals, 2 runs (6 atoms, 36 k-points, spin-polarised, light settings): 5 to 13 s each on 4 vCPUs (AMD EPYC).", "PBEsol+U relaxation, 2 runs (6 atoms, spin-polarised): 15 s (72 k-points, 7 steps) and 17 s (225 k-points, 4 steps) on 4 vCPUs (AMD EPYC).", "PBEsol+U single point with band energies, 4 runs (6 atoms, 225 k-points, spin-polarised): from 13 s (bands at 12 k-points) to 19 s (bands at 37 k-points) on 4 vCPUs (AMD EPYC), summing to 65 s.", "PBEsol+U DFPT permittivity and Born charges with their ground state (6 atoms, 144 k-points, further k-points of its own for the field's response, spin-polarised): 61 s on 16 vCPUs (AMD EPYC).", "phono3py and FourPhonon, phonon Boltzmann transport with three-phonon scattering and randomly sampled four-phonon processes, after a fit of force constants to given forces (3 atoms, 5,733 three-phonon q-points): 6.0 min on 16 vCPUs (AMD EPYC).", "Together these used 13 vCPU-hours."]}}